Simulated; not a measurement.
{"formula": "PuSn2I6", "space_group": "C2/m", "property": "Bader charges", "method": {"name": "r²SCAN+rVV10, with Bader's analysis of the density", "program": "our DFT code", "known_error": "In our tests on over 100 crystals, our DFT code's and VASP's mean charges of an element differed by 0.01 e in the median, and by about 0.3 e at most, in perchlorates, where our DFT code's match a calculation with all the electrons."}, "notes": ["Sites are numbered by element in the order of the structure's list, and are given only where an element's atoms differ by 0.05 e or more.", "A Bader charge is not an oxidation state: in a salt it's usually smaller, and in an alloy it also counts how the atoms share the space.", "Our own script averages the atoms' charges, and gives any maximum of the density on a bond between two like atoms of a non-metal or metalloid to those atoms.", "Electrons between the atoms, as in an electride, count as an atom's unless the density has a maximum there.", "The values leave out spin–orbit coupling.", "The remaining notes are on the crystal's structure and ground state.", "A partly filled 5f shell has several states in r²SCAN, and a calculation can end in one that is up to 0.1 eV per atom above the lowest, with another gap and another ranking of the magnetic orders. In our tests, r²SCAN's volumes for metals with moments on plutonium ran from 6% too small to 10% too large.", "The ground state's moments on plutonium are the spins alone, without the orbital moments that spin–orbit coupling brings. The real moments on plutonium, and their order, may be quite different, and in many such metals they vanish.", "DFT can miss strong correlation in the 5f bands of plutonium, so the real states at the Fermi level may be quite different.", "Without a U, r²SCAN+rVV10 can turn an insulating oxide or halide with moments into a metal.", "r²SCAN+rVV10 can give a metal moments that are too large, or that the real one lacks, and can choose the wrong order."], "caution": "The crystal's structure or ground state is in some doubt; see the notes after the results.", "values": {"mean_charges_e": {"Pu": 1.44, "Sn": 0.95, "I": -0.56}, "charges_of_unlike_sites_e": {"I1": -0.56, "I2": -0.49, "I3": -0.63}, "mean_basin_volumes_Å3": {"Pu": 25.3, "Sn": 25.4, "I": 49.0}}, "structure": {"cell": {"a": 16.016, "b": 4.523, "c": 10.496, "beta": 101.78}, "sites": [["Pu", "2a", 0, 0, 0], ["Sn", "4i", 0.3321, 0, 0.6651], ["I", "4i", 0.0249, 0, 0.311], ["I", "4i", 0.3106, 0, 0.3572], ["I", "4i", 0.3564, 0, 0.9751]], "relaxed_in": "r²SCAN+rVV10", "starting_structure": "a calculated one from the Alexandria database"}, "ground_state": {"method": "r²SCAN+rVV10", "program": "our DFT code", "energy_above_hull_meV_per_atom": 89, "magnetic_order": "ferromagnetic", "kind_of_order_is_decided_in_this_method": false}, "notes_on_the_results": {"notes": ["The remaining notes are on the crystal's structure and ground state.", "The magnetic order is undecided, since the lowest states are too close to rank with confidence.", "Spin–orbit coupling takes the ground state's density of states at the Fermi level from 0.14 to 0.18 per eV per atom."]}, "run_times": {"this_property": ["Our DFT code, r²SCAN+rVV10 single point with Bader charges (9 atoms, 360 k-points, spin-polarised): 8.0 min on 16 vCPUs (AMD EPYC)."]}}